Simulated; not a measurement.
{"formula": "CuCoTiS4", "space_group": "Imma", "property": "electric field gradients and quadrupole couplings", "method": {"name": "r²SCAN", "program": "dft", "known_error": "In our tests on 74 crystals, 83 quadrupole couplings of various elements lay typically 10% from the measured ones, and within 25% four times in five, though small ones can be far off."}, "notes": ["The gradients are for atoms at rest. Vzz is the tensor's principal value of largest size. A coupling is the size of eQVzz/h, for the isotope's tabulated quadrupole moment Q (Stone, IAEA, INDC(NDS)-0833, 2021). A site's number counts its element's sites in the structure's order.", "The remaining notes are on the crystal's structure and ground state.", "r²SCAN puts Cu's and Ag's filled d levels too high, so such a compound's gap is typically 0.6 to 1.1 eV too narrow, and can close."], "caution": "Some of these results are doubtful; see the notes after them.", "structure": {"cell": {"a": 6.827, "b": 6.971, "c": 9.723}, "sites": [["Cu", "4e", 0, 0.25, 0.6244], ["Co", "4a", 0, 0, 0], ["Ti", "4c", 0.25, 0.25, 0.25], ["S", "8h", 0, 0.0064, 0.2374], ["S", "8i", 0.2233, 0.25, 0.0017]], "relaxed_in": "r²SCAN", "starting_structure": "a calculated one from the Materials Project"}, "values": {"sites": {"Cu": {"Vzz_1e21_V_per_m2": -2.28, "asymmetry": 0.83, "Vzz_axis": "along a", "isotope": "63Cu", "quadrupole_coupling_size_MHz": 12.1, "highest_NQR_line_MHz": 6.71}, "Co": {"Vzz_1e21_V_per_m2": -0.73, "asymmetry": 0.19, "isotope": "59Co", "quadrupole_coupling_size_MHz": 7.37, "highest_NQR_line_MHz": 1.57}, "Ti": {"Vzz_1e21_V_per_m2": -1.48, "asymmetry": 0.73, "isotope": "49Ti", "quadrupole_coupling_size_MHz": 8.83, "highest_NQR_line_MHz": 1.79}, "S1": {"Vzz_1e21_V_per_m2": 5.76, "asymmetry": 0.44, "isotope": "33S", "quadrupole_coupling_size_MHz": 9.67, "highest_NQR_line_MHz": 4.99}, "S2": {"Vzz_1e21_V_per_m2": -7.42, "asymmetry": 0.11, "isotope": "33S", "quadrupole_coupling_size_MHz": 12.4, "highest_NQR_line_MHz": 6.24}}}, "ground_state": {"method": "r²SCAN", "program": "dft", "energy_above_hull_meV_per_atom": 32, "magnetic_order": "none"}, "notes_on_the_results": {"notes": ["By Löwdin's projections, Cu's d orbitals hold 9.69 electrons, and dxy + dx²−y² − (dxz + dyz)/2 − dz² is −0.02, with z along the axis of Vzz. These counts move charge from anions to cations, so they compare only between sites with like neighbours, and to about 0.03 electron. A positive imbalance makes Vzz more positive, but uneven p orbitals, which aren't counted, often outweigh it.", "At Co, Ti, S1 and S2, a coarser mesh of k-points may change the gradient by up to a quarter, or by 0.04 × 10²¹ V/m² where it is small.", "Where the asymmetry is near 1, Vzz's sign and axis say little."]}, "run_times": {"this_property": ["r²SCAN single point with electric field gradients, 2 runs (14 atoms): 12 s (400 k-points) and 20 s (800 k-points) on 16 vCPUs (AMD EPYC).", "r²SCAN single point (14 atoms, 400 k-points): 17 s on 16 vCPUs (AMD EPYC).", "Together these used 13 vCPU-minutes."]}}